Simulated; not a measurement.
{"formula": "TaCoP", "space_group": "P2_1/m", "property": "Bader charges", "method": {"name": "r²SCAN, with Bader's analysis of the density", "program": "our DFT code", "known_error": "In our tests on over 100 crystals, our DFT code's and VASP's mean charges of an element differed by 0.01 e in the median, and by about 0.3 e at most, in perchlorates, where our DFT code's match a calculation with all the electrons."}, "notes": ["Sites are numbered by element in the order of the structure's list, and are given only where an element's atoms differ by 0.05 e or more.", "A Bader charge is not an oxidation state: in a salt it's usually smaller, and in an alloy it also counts how the atoms share the space.", "Our own script averages the atoms' charges, and gives any maximum of the density on a bond between two like atoms of a non-metal or metalloid to those atoms.", "Electrons between the atoms, as in an electride, count as an atom's unless the density has a maximum there.", "The values leave out spin–orbit coupling.", "The remaining notes are on the crystal's structure and ground state.", "r²SCAN puts the magnetic metals Cr, Fe and Co too low in energy beside many of their compounds, so one that has been made can seem unstable, most of all where that element is among its competing phases."], "caution": "The crystal's structure or ground state is in some doubt; see the notes after the results.", "structure": {"cell": {"a": 6.041, "b": 3.59, "c": 10.394, "beta": 90.39}, "sites": [["Ta", "2e", 0.026, 0.25, 0.1155], ["Ta", "2e", 0.1482, 0.25, 0.4225], ["Ta", "2e", 0.5274, 0.25, 0.2116], ["Co", "2e", 0.1339, 0.25, 0.704], ["Co", "2e", 0.5126, 0.25, 0.5872], ["Co", "2e", 0.6461, 0.25, 0.9562], ["P", "2e", 0.275, 0.25, 0.9183], ["P", "2e", 0.7264, 0.25, 0.4129], ["P", "2e", 0.7717, 0.25, 0.7484]], "relaxed_in": "r²SCAN", "starting_structure": "a calculated one from the Alexandria database"}, "values": {"mean_charges_e": {"Ta": 1.37, "Co": -0.14, "P": -1.23}, "charges_of_unlike_sites_e": {"Ta1": 1.32, "Ta2": 1.37, "Ta3": 1.41, "P1": -1.24, "P2": -1.09, "P3": -1.35}, "mean_basin_volumes_Å3": {"Ta": 12.6, "Co": 10.5, "P": 14.4}}, "ground_state": {"method": "r²SCAN", "program": "our DFT code", "energy_above_hull_meV_per_atom": 40, "magnetic_order": "ferromagnetic", "kind_of_order_is_decided_in_this_method": false}, "notes_on_the_results": {"notes": ["The remaining notes are on the crystal's structure and ground state.", "The crystal lies 40 meV per atom above another structure of this formula, one from the Materials Project in space group Pnma.", "The magnetic order is undecided, since the lowest states are too close to rank with confidence. DFT often gives a metal weak moments that the real one lacks, so this one's may not be real."]}, "run_times": {"this_property": ["Our DFT code, r²SCAN single point with Bader charges (18 atoms, 392 k-points, spin-polarised): 3.4 min on 16 vCPUs (Intel Xeon)."]}}